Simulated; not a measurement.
{"material": "amorphous B₅₁Ca₄₉ oxide", "family": "silicate glasses and oxynitrides", "design": {"base": "B", "second": "Ca", "second_percent": 49, "third": null, "third_percent": 0, "fourth": null, "fourth_percent": 0, "nitrogen": 0}, "nominal_atomic_percent": {"B": 22.62, "Ca": 21.73, "O": 55.65}, "method": "One cell of this glass, which learned potentials quenched from the melt and DFT then relaxed. One cell's values scatter about the glass's. Springs kept the hot anions from pairing. So fast a quench leaves more disorder than a real glass has, and the composition may really crystallise or unmix. VASP then calculated the cells in r²SCAN+rVV10 at one k-point, without spin. A cell counts as relaxed if no force is over 0.15 eV/Å. A learned potential proposes how the ions follow a strain or a field, and directions in which it slides are pinned. That can leave one cell's modulus a fifth too high. The moduli are Voigt's averages, an upper bound. Neighbours are counted within 1.32 times the cation's usual distance to its three nearest anions, and their means are over the cations. The mean bond length averages each kind of bond's median. The formation energy is from the elements' crystals and molecules, whose runs had their own cutoff and k-meshes, with no correction. The electrons' responses are plain r²SCAN's. The spectrum is of independent electrons on a finer mesh, with the empty bands raised by HSE06's shift. Tauc's line is fitted where α is 30,000 to 200,000 per cm, and no gap is given where it ends well below the cells' lowest transitions. The index is at 633 nm, from ε∞ in a finite field, with that spectrum's dispersion.", "check_against_measurements": {"summary": "Against measurements on dense films and bulk glasses of oxides and oxynitrides, this method's mean error, and its root-mean-square error in a change, were: density 1% low and 5% (45 cases); Young's modulus 18% low and 21% (29 cases); index 1% high and 3% (34 cases); dielectric constant κ 3% low and 37% (76 cases); Tauc gap 13% low and 23% (31 cases, and 1 with no value). Over amorphous materials of all sorts, they were 1% high and 2% for 50 bond lengths, and 1% high and 13% for 53 coordination numbers. No formation energy or thermal conductivity was compared.", "properties": {"density": {"bar": "met", "least_change_taken_as_resolved": "12%"}, "Young's modulus": {"bar": "missed, with an error in a change of 21% (23% among films), against a bar of 11% and 64% for predicting no change", "least_change_taken_as_resolved": "26%"}, "refractive index": {"bar": "missed, with an error in a change of 4.1% among films, against a bar of 3.5% and 19% for predicting no change", "least_change_taken_as_resolved": "7%"}, "dielectric constant κ": {"bar": "missed, with an error in a change of 37% (45% among films), against a bar of 15% and 90% for predicting no change", "least_change_taken_as_resolved": "57%"}, "Tauc gap": {"bar": "missed, with an error in a change of 23%, against a bar of 9% and 39% for predicting no change", "least_change_taken_as_resolved": "26%"}, "mean bond length": {"bar": "missed, with an error in a change of 2.7% among films, against a bar of 2% and 22% for predicting no change", "least_change_taken_as_resolved": "4%"}, "mean coordination number": {"bar": "missed, with an error in a change of 13% (15% among films), against a bar of 10% and 69% for predicting no change", "least_change_taken_as_resolved": "17%"}}}, "atoms_in_the_cell": {"B": 22, "Ca": 21, "O": 54}, "density_g_per_cm3": 2.823, "youngs_modulus_gpa": 64.82, "mean_coordination": 4.977, "mean_bond_length_angstrom": 2.081, "formation_energy_ev_per_atom": -3.005, "static_dielectric_constant": 9.095, "refractive_index": 1.684, "tauc_gap_ev": 6.697, "bulk_modulus_gpa": 63.899, "shear_modulus_gpa": 24.352, "electronic_dielectric_constant": 2.786, "hse06_gap_between_levels_at_gamma_ev": 5.934, "failures": [], "structure_from_the_learned_potential": {"cubic_cell_side_angstrom": 10.507, "positions_angstrom": {"B": [[1.824, 2.45, 0.78], [6.296, 8.266, 8.331], [7.608, 1.031, 8.307], [3.201, 3.428, 9.594], [3.333, 4.966, 7.545], [10.089, 8.074, 1.511], [5.979, 0.542, 3.425], [0.14, 10.205, 4.218], [5.244, 4.293, 6.218], [3.043, 3.611, 5.406], [3.952, 7.495, 7.91], [1.374, 8.762, 0.002], [1.288, 4.436, 3.603], [9.914, 7.964, 5.914], [4.96, 7.42, 3.768], [6.857, 4.118, 1.606], [5.211, 8.575, 1.001], [9.388, 3.992, 5.893], [7.495, 1.817, 2.003], [3.962, 6.526, 1.863], [2.946, 1.412, 6.843], [8.927, 4.967, 9.109]], "Ca": [[0.491, 2.192, 4.786], [1.618, 7.496, 3.519], [6.843, 2.45, 5.136], [7.364, 10.19, 0.176], [1.355, 9.331, 7.263], [4.844, 9.508, 5.69], [6.318, 3.375, 8.838], [9.311, 7.771, 9.273], [1.864, 6.015, 10.189], [7.879, 8.824, 3.249], [0.772, 5.691, 6.698], [7.29, 6.605, 6.387], [10.417, 2.049, 8.422], [9.185, 5.452, 3.67], [6.549, 6.42, 0.177], [9.712, 3.756, 0.813], [4.048, 3.239, 2.393], [3.201, 10.221, 2.246], [8.384, 10.087, 6.271], [0.068, 0.444, 1.518], [4.121, 0.347, 9.043]], "O": [[3.077, 6.416, 7.886], [6.569, 0.054, 4.556], [9.123, 5.332, 6.026], [6.558, 4.446, 6.084], [8.832, 7.947, 5.079], [2.593, 3.58, 0.369], [4.883, 6.312, 2.89], [2.517, 2.347, 5.896], [0.901, 5.519, 4.301], [4.188, 2.583, 9.413], [9.643, 7.328, 2.514], [2.029, 0.985, 7.796], [6.544, 8.868, 7.155], [9.639, 8.299, 7.228], [2.799, 5.901, 1.814], [6.902, 0.6, 2.324], [0.685, 2.193, 0.089], [2.648, 4.311, 8.687], [7.904, 4.97, 1.682], [5.992, 7.542, 4.624], [6.418, 8.321, 1.56], [8.713, 3.619, 9.227], [1.168, 8.168, 9.313], [4.83, 9.772, 0.531], [2.691, 4.712, 6.28], [7.544, 1.63, 7.071], [5.824, 4.25, 0.747], [3.575, 8.72, 7.519], [1.243, 9.846, 3.468], [3.913, 8.341, 3.706], [4.314, 7.437, 0.827], [0.444, 3.881, 2.687], [9.355, 9.018, 0.837], [6.534, 1.112, 9.166], [7.066, 8.35, 9.433], [9.485, 0.022, 3.561], [1.877, 9.948, 0.298], [0.937, 7.898, 1.117], [4.193, 0.894, 6.786], [8.77, 0.352, 8.649], [4.723, 4.635, 7.461], [2.283, 1.747, 1.827], [7.89, 5.83, 8.839], [10.397, 3.435, 6.647], [0.721, 7.744, 5.622], [4.753, 1.05, 3.315], [0.199, 0.027, 5.57], [4.517, 3.652, 5.226], [2.427, 3.714, 4.029], [10.175, 5.505, 9.495], [8.917, 3.297, 4.798], [8.566, 1.806, 1.226], [6.819, 2.958, 2.483], [5.252, 7.28, 8.405]]}}, "structure_relaxed_by_dft": {"cubic_cell_side_angstrom": 10.456, "positions_angstrom": {"B": [[1.837, 2.467, 0.683], [6.246, 8.255, 8.336], [7.537, 1.054, 8.303], [3.338, 3.605, 9.52], [3.585, 5.076, 7.358], [10.04, 8.0, 1.533], [5.943, 0.52, 3.437], [0.082, 10.147, 4.21], [5.305, 4.437, 5.722], [3.033, 3.451, 5.364], [3.954, 7.565, 7.736], [1.386, 8.67, 10.445], [1.222, 4.422, 3.6], [9.828, 7.888, 5.935], [4.906, 7.448, 3.82], [6.774, 4.081, 1.674], [5.135, 8.482, 1.042], [9.408, 3.944, 5.978], [7.446, 1.745, 1.995], [3.917, 6.447, 1.976], [2.985, 1.367, 6.812], [8.844, 4.871, 9.061]], "Ca": [[0.499, 2.149, 4.749], [1.559, 7.461, 3.556], [6.876, 2.453, 5.07], [7.314, 10.096, 0.193], [1.316, 9.275, 7.266], [4.81, 9.571, 5.674], [6.264, 3.322, 8.725], [9.257, 7.644, 9.244], [1.812, 5.93, 10.339], [7.798, 8.739, 3.273], [0.894, 5.629, 6.663], [7.183, 6.566, 6.394], [10.369, 1.979, 8.386], [8.999, 5.432, 3.778], [6.444, 6.342, 0.19], [9.6, 3.704, 0.827], [4.04, 3.237, 2.504], [3.16, 10.181, 2.241], [8.301, 10.047, 6.279], [0.047, 0.423, 1.5], [4.055, 0.342, 9.059]], "O": [[3.223, 6.508, 7.246], [6.579, 0.104, 4.577], [9.089, 5.259, 6.203], [6.524, 4.701, 5.253], [8.747, 7.819, 5.091], [2.485, 3.649, 0.194], [4.847, 6.296, 3.001], [2.562, 2.128, 5.714], [0.835, 5.479, 4.344], [4.161, 2.612, 9.287], [9.602, 7.269, 2.553], [2.043, 0.972, 7.753], [6.48, 8.878, 7.165], [9.543, 8.282, 7.231], [2.766, 5.784, 1.965], [6.83, 0.538, 2.308], [0.653, 2.16, 0.09], [3.221, 4.78, 8.781], [7.817, 4.944, 1.707], [5.947, 7.659, 4.647], [6.355, 8.223, 1.58], [8.648, 3.522, 9.164], [1.219, 8.01, 9.269], [4.762, 9.675, 0.556], [2.729, 4.387, 6.42], [7.439, 1.73, 7.094], [5.687, 4.216, 0.876], [3.558, 8.83, 7.521], [1.191, 9.824, 3.439], [3.83, 8.336, 3.72], [4.227, 7.339, 0.904], [0.391, 3.898, 2.654], [9.312, 8.934, 0.833], [6.483, 1.101, 9.187], [7.058, 8.265, 9.413], [9.377, 0.013, 3.55], [1.837, 9.887, 0.255], [0.949, 7.835, 1.138], [4.276, 0.972, 6.854], [8.7, 0.347, 8.572], [4.995, 4.807, 7.047], [2.393, 1.795, 1.706], [7.775, 5.716, 8.81], [0.007, 3.375, 6.656], [0.694, 7.698, 5.647], [4.702, 0.99, 3.35], [0.148, 0.006, 5.564], [4.478, 3.581, 5.002], [2.321, 3.657, 4.039], [10.085, 5.419, 9.485], [8.936, 3.275, 4.856], [8.509, 1.728, 1.202], [6.808, 2.889, 2.518], [5.166, 7.313, 8.414]]}}, "run_times": ["melt and quench on the learned potential PET-MAD-S 1.6 (with VASP's single points, to correct its pressure), 6 runs (97 to 99 atoms): 5,561 to 5,909 s each on 4 vCPUs (AMD EPYC).", "r²SCAN+rVV10 relaxation in VASP, 6 runs (97 to 99 atoms): 267 to 1,005 s each on 16 vCPUs (AMD EPYC).", "r²SCAN response to a field in VASP, 4 runs (97 to 99 atoms): 1,252 to 1,696 s each on 16 vCPUs (AMD EPYC).", "r²SCAN+rVV10 force constants in VASP, 4 runs (97 to 99 atoms): 440 to 664 s each on 16 vCPUs (AMD EPYC, Intel Xeon).", "r²SCAN+rVV10 elastic constants in VASP, with no result: 1,174 s on 16 vCPUs (AMD EPYC).", "HSE06 levels in VASP, 4 runs (97 to 99 atoms): 143 to 219 s each on 16 vCPUs (AMD EPYC).", "r²SCAN optical spectrum in VASP, 4 runs (97 to 99 atoms): 506 to 567 s each on 16 vCPUs (AMD EPYC).", "r²SCAN+rVV10 elastic constants in VASP, 5 runs (97 to 99 atoms): 674 to 1,887 s each on 16 vCPUs (AMD EPYC)."]}